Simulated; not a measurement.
{"formula": "RbBr2Cl", "space_group": "R3m", "property": "refractive index and optical absorption", "method": {"name": "r²SCAN+rVV10 by independent particles, moved to HSE06's gap, without excitons, local fields, phonons or spin–orbit coupling", "program": "dft", "known_error": "In our tests on 54 crystals with direct gaps over 1.2 eV, it missed the refractive index measured below the gap by 3% on average, while Abbe numbers were about a quarter too high, and absorption near the edge was often only half the measured."}, "notes": ["Local fields, which are strong in a molecule or a molecular ion, would lower the index most along its bonds, and can halve the birefringence.", "The onsets share the error of HSE06's gap. In our tests on 150 semiconductors to which it gave 1 to 4 eV, HSE06 missed the measured gap by 0.3 eV on average, and was up to about 1 eV too narrow in ionic ones.", "Coordinates of k are in the reciprocal axes of the conventional cell.", "The remaining notes are on the crystal's structure and ground state.", "The gap of a halide in r²SCAN+rVV10 is typically 25 to 35% too narrow, by our tests."], "caution": "Some of these results are doubtful; see the notes after them.", "values": {"refractive_index_at_long_wavelengths": 1.95, "electronic_permittivity": 3.98, "refractive_index_at_589_nm": 2.03, "refractive_index_at_589_nm_by_polarisation": {"across c": 1.67, "along c": 2.77}, "birefringence_at_long_wavelengths": 0.914, "birefringence_at_589_nm": 1.107, "abbe_number": 14, "onset_of_direct_absorption_at_1_per_μm_eV": 3.51, "onset_above_band_gap_eV": 0.32, "onset_of_direct_absorption_at_10_per_μm_eV": 3.86, "direct_absorption_at_589_nm_per_μm": 0, "efficiency_of_an_ideal_solar_cell_0.5_μm_thick_by_direct_absorption_percent": 1.1}, "structure": {"cell": {"a": 6.071, "c": 11.787}, "sites": [["Rb", "3a", 0, 0, 0], ["Br", "3a", 0, 0, 0.2972], ["Br", "3a", 0, 0, 0.5103], ["Cl", "3a", 0, 0, 0.7181]], "relaxed_in": "r²SCAN+rVV10", "starting_structure": "a calculated one from the Alexandria database"}, "ground_state": {"method": "r²SCAN+rVV10", "program": "dft", "energy_above_hull_meV_per_atom": 40, "magnetic_order": "none"}, "notes_on_the_results": {"notes": ["Every transition is moved up by 0.92 eV, which makes the least direct gap 3.50 eV, as in HSE06. The band gap in HSE06 is 3.19 eV, and without phonons nothing is absorbed between the two.", "The transition across r²SCAN+rVV10's least direct gap, at a point near k = (0, 0.61, 0.68), is forbidden or nearly so: its Kane energy 2|p|²/m is under 0.01 eV. The first transition at that point whose mean Kane energy is 1 eV or more lies 1.18 eV higher.", "The polarisations' onsets lie close together: their spread, from where one reaches 1 per μm to where all do, is 0.01 eV.", "Up to 10 eV, the mean ε₂, smoothed by 0.1 eV, has peaks of 2.1 at 4.0 eV and 18 at 4.8 eV.", "The mean indices, the absorption, its onsets and the efficiency are from n and k averaged over the three principal polarisations, whose permittivities are the eigenvalues of the complex tensor. The electronic permittivity is the mean of those eigenvalues in the static limit, and so needn't be the mean index squared.", "Sunlight (AM1.5G) offers 1.1 mA/cm² above the band gap of 3.19 eV, of which a film 500 nm thick on a mirror, with no reflection at its front, absorbs 0.4 by direct transitions. With only the radiative loss of a perfect absorber with that gap, a film's efficiency would be 1.1%. With so indirect a gap a real film also absorbs with a phonon's help, as silicon does, and could be far more efficient.", "At photon energies where a polarisation has a negative ε₁ and an ε₂ under 0.05, it reflects light and hardly absorbs it, so its k counts as zero in the absorption, the onsets and the efficiency.", "Spin–orbit coupling, which is left out, narrows the band gap by 0.08 eV, and may move the onsets by as much.", "The remaining notes are on the crystal's structure and ground state.", "The crystal's relaxation began in space group Cm with 4 atoms in the primitive cell, and ended within 0.03 Å of the higher symmetry of space group R3m.", "The crystal lies 40 meV per atom above another structure of this formula, one from our own calculations in space group Pnma."]}, "run_times": {"this_property": ["HSE06 single point with band energies (4 atoms, 80 k-points, bands at 7 k-points): 17 s on 16 vCPUs (Intel Xeon).", "r²SCAN+rVV10 single point with independent-particle optics (4 atoms, 144 k-points, 36-point k-mesh for the optics, 38 bands, k·p interpolation between the k-points): 28 s on 4 vCPUs (Intel Xeon).", "r²SCAN+rVV10 single point with independent-particle optics (4 atoms, 144 k-points, 1 k-point for the optics, 10 empty bands): 23 s on 4 vCPUs (Intel Xeon).", "Together these used 7.9 vCPU-minutes."]}}